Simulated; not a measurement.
{"formula": "Ca2NiRh2", "space_group": "Immm", "property": "magnetic ordering temperature, exchange couplings and magnons", "method": {"name": "r²SCAN linear response, with a classical Monte Carlo", "program": "The DFT code and UppASD 6.0.2"}, "notes": ["The spins are turned slightly, with all the electrons free to relax, and the energy is mapped on E = −Σ J e·e over pairs of unit vectors, so a positive J favours parallel spins.", "The model leaves out anisotropy, which can hold a collinear order against a small gain.", "The Curie–Weiss temperature is much rougher than an ordering temperature, and can have the wrong sign where couplings compete.", "A coupling's neighbours are the number of such pairs that an atom of its first site has, on average."], "caution": "Some of these results are doubtful; see the notes after them.", "structure": {"cell": {"a": 4.267, "b": 5.11, "c": 8.901}, "sites": [["Ca", "4i", 0, 0, 0.3023], ["Ni", "2b", 0, 0.5, 0.5], ["Rh", "4g", 0, 0.254, 0]], "relaxed_in": "r²SCAN", "starting_structure": "a calculated one from the Alexandria database"}, "values": {"neel_temperature_K": null, "mean_field_temperature_K": null, "curie_weiss_temperature_K": 203, "model_keeps_the_order": false, "magnon_bandwidth_meV": null, "mean_spins_with_what_they_induce_μB": {"Rh": 0.35}, "chief_couplings": [{"pair": "Rh–Rh", "distance_Å": 2.51, "neighbours": 1, "spins": "parallel", "J_meV": 28.1}, {"pair": "Rh–Rh", "distance_Å": 2.6, "neighbours": 1, "spins": "parallel", "J_meV": 17.5}, {"pair": "Rh–Rh", "distance_Å": 4.27, "neighbours": 2, "spins": "opposed", "J_meV": 0.37}, {"pair": "Rh–Rh", "distance_Å": 4.94, "neighbours": 4, "spins": "half opposed", "J_meV": -0.43}, {"pair": "Rh–Rh", "distance_Å": 4.99, "neighbours": 2, "spins": "opposed", "J_meV": -0.8}, {"pair": "Rh–Rh", "distance_Å": 5.11, "neighbours": 2, "spins": "parallel", "J_meV": 5.1}]}, "ground_state": {"method": "r²SCAN", "program": "dft", "energy_above_hull_meV_per_atom": 60, "magnetic_order": "antiferromagnetic", "kind_of_order_is_decided_in_this_method": false}, "notes_on_the_results": {"notes": ["In this calculation it is a metal.", "All of one atom's couplings add up to: Rh +60.9 meV. In such a sum each counts as positive where it favours this order. The model fades them out between 12 and 24 Å, and each sum is of the faded ones, though the chief couplings are given whole. In the model, parallel spins lie 4.2 meV per spin above this order, with the structure held.", "Cooled in UppASD, the model ends in a spiral or canted state, 0.46 meV per spin below this order. That gain is 1.5% of the cooled state's energy. In that state the Rh–Rh pairs at 8.53 Å that are parallel in this order have a mean cosine of −0.50, and the Rh–Rh pairs at 8.92 Å that are parallel in this order have a mean cosine of −0.50.", "In a classical Monte Carlo (UppASD) the cooled state orders at 78 K, against 239 K in mean field. Since that state isn't the collinear order that was calculated, neither of its temperatures is given as a value. Couplings from small turns may not hold so far from the calculated order, so they suggest only that turning some spins would lower it. In one direction its order has next to no stiffness, since its layers or chains are hardly coupled or since couplings cancel, and a lone layer or chain of such spins never quite orders. So the Monte Carlo's figure is only an estimate: the temperature at which the order spreads across the finite sample that was simulated, or across one of its layers. Whether and where the real crystal orders would depend on its anisotropy and on quantum fluctuations, which are left out.", "The response is on a k-mesh of 500 points, with a smearing of 0.1 eV.", "A metal's distant couplings converge slowly. In our test on 142 metals of up to 16 atoms, by the force theorem, a k-mesh 1.5 times as fine, with the couplings faded out by 36 Å, changed the mean-field temperature by a median 1%. It changed those stiffnesses and magnon speeds that we would give as values by a median 3%, and one in ten by over 14%, and it reversed the order's stability against small turns in 9 of the metals.", "The remaining notes are on the crystal's structure and ground state.", "The magnetic order is undecided, since the lowest states are too close to rank with confidence. DFT often gives a metal weak moments that the real one lacks, so this one's may not be real.", "The ground state leaves out spin–orbit coupling, which is strong on Rh, and can change or remove the moments, and with them the order and any gap."]}, "run_times": {"this_property": ["r²SCAN single point (10 atoms, 100 k-points, spin-polarised, light settings): 14 s on 4 vCPUs (Intel Xeon).", "r²SCAN single point with exchange couplings (10 atoms, 500 k-points, spin-polarised): 19 min on 16 vCPUs (Intel Xeon).", "UppASD, classical Heisenberg Monte Carlo temperature scan with the model's ground state (4 spins and 2,424 couplings per cell, supercells of some thousands of spins): 10 min on 2 vCPUs (Intel Xeon).", "Together these used 5.4 vCPU-hours."]}}